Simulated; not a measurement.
{"formula": "KGaMo2O8", "space_group": "C2/c", "property": "spin–orbit splittings at the band edges", "method": {"name": "r²SCAN with spin–orbit coupling", "program": "dft", "known_error": "In our tests on 11 semiconductors with no atom heavier than tellurium, r²SCAN's split-off energies were typically 5% under the measured ones (in Carrier and Wei, arXiv:cond-mat/0403409), while its gaps are usually too narrow, and its spin splittings have had only one test against measurement (Sakano et al., arXiv:1205.3005)."}, "notes": ["The bands, and so the gap, were made self-consistent with spin–orbit coupling, with no atom moved.", "The crystal has an inversion, which with time reversal keeps every level twofold, so no band's spins are split.", "Coordinates of k are in the reciprocal axes of the conventional cell.", "The remaining notes are on the crystal's structure and ground state.", "In a wide-gap oxide of Ti, V, Nb, Ta, Mo or W, the gap in r²SCAN is typically 0 to 15% below the measured edge of absorption, by our tests."], "values": {"r²SCAN_gap_without_the_coupling_eV": 4.3, "r²SCAN_gap_with_the_coupling_eV": 4.29, "valence_top_at": "near k = (0.94, 0, 0.02)", "conduction_bottom_at": "near k = (0.85, 0.4, 0)", "valence_spin_splitting_meV": 0, "valence_spin_splitting_coefficient_α_eV_Å": 0, "conduction_spin_splitting_meV": 0, "conduction_spin_splitting_coefficient_α_eV_Å": 0}, "structure": {"cell": {"a": 17.603, "b": 5.669, "c": 8.969, "beta": 119.07}, "sites": [["K", "4e", 0, 0.6775, 0.25], ["Ga", "4c", 0.25, 0.25, 0], ["Mo", "8f", 0.1509, 0.2249, 0.2684], ["O", "8f", 0.0475, 0.2822, 0.1074], ["O", "8f", 0.1479, 0.0588, 0.8556], ["O", "8f", 0.1793, 0.4561, 0.4234], ["O", "8f", 0.2235, 0.2197, 0.1857]], "relaxed_in": "r²SCAN", "starting_structure": "a guess, made by putting other elements into another crystal's structure, and relaxing or resizing it with learned potentials"}, "ground_state": {"method": "r²SCAN", "program": "dft", "energy_above_hull_meV_per_atom": 0, "magnetic_order": "none"}, "notes_on_the_results": {"notes": ["Without the coupling, neither edge is a threefold level that lies clear of the other bands, so no split-off energy is given."]}, "run_times": {"this_property": ["r²SCAN+SOC single point with band energies (24 atoms, 24 k-points, with a search for the band edges over many further k-points): 29 s on 16 vCPUs (Intel Xeon)."]}}